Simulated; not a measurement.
{"formula": "Bi2MgMnS4Br2", "space_group": "C2/m", "property": "magnetic ground state among collinear orders", "method": {"name": "r²SCAN", "program": "dft", "known_error": "On insulators without a U in our tests, it told rightly whether a magnet has a net moment or is an antiferromagnet in 124 of 135, missed measured ordered moments by 0.4 μB on average, and gave an order to 9 of 22 that really have none. Its competing phases and elements may have used any of our builds. Put on one zero, their energies agreed within 0.13 meV per atom in nine of ten, but about one magnetic run in fifty ended in another state."}, "notes": ["The moments are spins alone, and a site's is that within a sphere whose radius is about 0.4 of its atom's shortest bond.", "The values with spin–orbit coupling rest on a further run, with no atom moved and the spins started along c. All the others leave it out.", "Without spin–orbit coupling, the gap in r²SCAN of a compound of Pb, Bi or Po can be far wider than the real one, as it is in PbTe and Bi₂Te₃.", "With spin–orbit coupling a gap in r²SCAN is usually too narrow, so it needn't be nearer the real one than the gap without."], "caution": "Some of these results are doubtful; see the notes after them.", "structure": {"cell": {"a": 12.723, "b": 3.932, "c": 9.565, "beta": 91.51}, "sites": [["Bi", "4i", 0.2871, 0, 0.6958], ["Mg", "2a", 0, 0, 0], ["Mn", "2c", 0, 0, 0.5], ["S", "4i", 0.0715, 0, 0.2574], ["S", "4i", 0.3629, 0, 0.4463], ["Br", "4i", 0.3662, 0, 0.0624]], "relaxed_in": "r²SCAN", "starting_structure": "a calculated one from the Open Quantum Materials Database"}, "values": {"magnetic_order": "antiferromagnetic", "kind_of_order_is_decided_in_this_method": true, "net_moment_μB_per_formula_unit": 0.0, "site_moments_μB": {"Mn": [4.33, -4.33]}, "with_spin_orbit": {"sizes_of_spin_moments_μB": {"Mn": 4.32}}, "without_it_on_the_same_k_points": {"sizes_of_spin_moments_μB": {"Mn": 4.33}}, "list_of_orders": [{"order": "the ground state's order (spins opposed in all of the Mn–Mn pairs at 3.93 Å, half at 6.66 Å and all at 9.57 Å)", "energy_meV_per_magnetic_atom": -10.5}, {"order": "spins opposed in all of the Mn–Mn pairs at 3.93 Å, half at 6.66 Å and none at 9.57 Å", "energy_meV_per_magnetic_atom": -9.4}, {"order": "spins opposed in none of the Mn–Mn pairs at 3.93 Å, all at 6.66 Å and all at 9.57 Å", "energy_meV_per_magnetic_atom": -8.3}, {"order": "spins opposed in none of the Mn–Mn pairs at 3.93 Å, all at 6.66 Å and none at 9.57 Å", "energy_meV_per_magnetic_atom": -7.4}, {"order": "parallel spins", "energy_meV_per_magnetic_atom": 0}]}, "ground_state": {"method": "r²SCAN", "program": "dft", "energy_above_hull_meV_per_atom": 0}, "notes_on_the_results": {"notes": ["By their coarse meshes of k-points, the list's energies can be several meV off.", "Spins are opposed in all of the Mn–Mn pairs at 3.93 Å. The spins form alternating (1 1 −1) layers, 3.5 Å apart.", "This is the lowest state found from six collinear starts. The list's distances and energies, per Mn, are from rougher runs with fewer k-points, on the structure relaxed from parallel spins. With the two compared states relaxed and with the full k-points, this state lies 10.5 meV per Mn below parallel spins. The list leaves out further states, from −0.4 up.", "By our own fit to the orders' energies, the couplings compete. So a non-collinear order, which this search leaves out, may be lower."]}}